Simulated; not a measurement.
{"formula": "GaN", "space_group": "P6_3mc", "property": "point defect", "of": {"defect": "Zr on Ga's site"}, "method": {"name": "DD-RSH-CAM supercell at one k-point, with the atoms relaxed from where r²SCAN left them after a search in PBEsol, and corrected for its size, with r²SCAN's changes of energy in a larger supercell of 140 atoms", "program": "VASP 6.6.1, with our DFT code for the band gap and the permittivities, and pydefect 0.10.1 for the correction", "known_error": "Seventeen donors' levels were 0.19 eV from measured ones on average, but the six deeper than 0.1 eV were 0.4 off and the worst 1.7; those tests had no larger supercell and no relaxation in the hybrid. This method failed a later check on impurities of many sorts, though it would have passed without the cases in Ge. It missed 6 of 24 measured levels, and we allowed at most a fifth. With each missed one put at a band edge, it was off by 19% of the gap on average, and a guess of mid-gap by 28%. That leaves out 82 more, which it hadn't settled or hadn't been run for. Of the 17 in hosts other than Ge it missed 3, and was off by 14%, against that guess's 25%."}, "notes": ["Charges from +1 to −1 were calculated, in a supercell of 72 atoms whose images lie 9.5 Å apart. There, at one mean-value k-point, away from Γ, VASP relaxed ten defect structures with PBEsol, and then, with r²SCAN, the best at each charge that the defect held. A relaxation stops, often at its first step in the second functional, once it is predicted to gain under 4 meV more in the first or 8 meV in the second, and that gain is counted. One that runs out of steps may have up to 50 meV left. The size correction (after Kumagai and Oba) uses a static permittivity of 9.6 to 10.6 by axis.", "Only the nearest neighbours are listed, so longer bonds may be left out.", "A shallow level's depth isn't the hybrid's own, since the model takes its mass and permittivity from the study in r²SCAN.", "The remaining notes are on the crystal's structure and ground state.", "The gap in r²SCAN is typically 20 to 30% too narrow, by our tests."], "caution": "Some of these results are doubtful; see the notes after them.", "structure": {"cell": {"a": 3.183, "c": 5.183}, "sites": [["Ga", "2b", "1/3", "2/3", 0], ["N", "2b", "1/3", "2/3", 0.3768]], "relaxed_in": "r²SCAN", "starting_structure": "a calculated one from the Materials Project"}, "values": {"host_band_gap_eV": 3.63, "stable_charges": [1, 0], "further_charges_may_be_stable": true, "transition_levels": [{"charges": "+1/0", "above_valence_band_eV": 3.6, "below_conduction_band_eV": 0.03, "kind": "shallow donor"}]}, "ground_state": {"method": "r²SCAN", "program": "our DFT code", "energy_above_hull_meV_per_atom": 0, "magnetic_order": "none"}, "notes_on_the_results": {"notes": ["VASP then relaxed the perfect cell and two of the defect's structures in DD-RSH-CAM, on the same lattice. The perfect cell's atoms hardly moved. The valence-band top is the perfect cell's highest level, moved by r²SCAN's step from its k-point to the true top, and the gap of 3.6 eV is DD-RSH-CAM's by our DFT code. DD-RSH-CAM's share of exact exchange falls from 100% at short range to 18% at long range, which is the inverse of the crystal's electronic permittivity, and is half way between at 0.3 Å.", "With r²SCAN, VASP also relaxed the states that are stable or nearly so in a larger supercell, of 140 atoms whose images lie 12.2 Å apart, and corrected them likewise. That changed their energies by +0.03 eV at +1. DD-RSH-CAM wasn't run in that cell, and its energies at those charges are given the same changes.", "As the Fermi level rises through the gap, the defect's charge goes from +1 to 0. (+1/0) is shallow: no deeper state of its electron was found, and a hydrogen-like model with a calculated band mass of 0.19 free-electron masses binds it by roughly 0.027 eV. No negative state was found to be stable in the gap.", "Counting from the valence-band top, the study from r²SCAN's energies, in HSE06's gap of 3.2 eV, has (+1/0) shallow, about 0.027 eV from the conduction-band bottom by a hydrogen-like model.", "At a charge of +1, it has 4 N at 2.03 to 2.06 Å, where Ga had 4 N at 1.95 Å.", "In DD-RSH-CAM some of the charge is in a band at a charge of 0, so that state is left out.", "The defect's own relaxation in DD-RSH-CAM gained 0.03 eV at +1.", "Where Zr has a partly filled d or f shell, its levels are less sure, since its starting structures and spins come from semilocal functionals, and a hybrid too can misplace such a shell. At a charge of −1 the extra electrons spread widely from each of the search's usual starting structures that settled in PBEsol, whose conduction band lies too low. So three distorted starting structures were relaxed again at a k-point where that band lies 1.28 eV higher. None gave a settled structure with those electrons localised in the gap. A DX centre isn't ruled out.", "These further numbers aren't settled. A state at a charge of 0 isn't counted, since some of the charge is in a band. If it is counted, then by DD-RSH-CAM's own states, at +1 and 0, (+1/0) lies 0.64 eV inside the conduction band. The energy of so spread an electron depends on the cell. At its one k-point, the perfect crystal's lowest empty level lies 1.26 eV above the conduction-band bottom, and the electron gains up to 0.35 eV by exchange with itself.", "The functionals r²SCAN, HSE06 and DD-RSH-CAM agree that this defect can turn positive (a donor level), and that it is stable at a charge of +1 and 0. A level counts here however deep it is, and needn't dope the crystal. Further charges may be stable in each. The one level that can be compared is (+1/0): r²SCAN, HSE06 and DD-RSH-CAM make it shallow by the same hydrogen-like model, and differ by under 1% of the gap. These results aren't independent: each hybrid starts from r²SCAN's structures and spins and tries no other charge, and r²SCAN takes HSE06's band edges.", "Across a series of dopants on Ga's site in this crystal, r²SCAN, HSE06 and DD-RSH-CAM mostly agree on the trend of the levels that all three give as values. Among 13 dopants, 24 pairs of those levels have the same charges and lie at least 5% of the gap apart in some functional, and all three put 23 of these pairs in the same order. That leaves out any level that one of them doesn't settle, on which they may agree less. On whether a dopant can turn positive, negative, both or neither anywhere in the gap, they agree for 11 of the 13 whose stable charges all three give."]}, "run_times": {"this_property": ["Our DFT code, r²SCAN DFPT permittivity and Born charges with their ground state (4 atoms, 486 k-points, further k-points of its own for the field's response): 12 s on 4 vCPUs (Intel Xeon).", "Our DFT code, RPA@r²SCAN dielectric matrix at one q-point with its ground state (4 atoms, 18 k-points, 408 empty bands, 150 eV screening cutoff): 4 s on 4 vCPUs (AMD EPYC).", "Our DFT code, DD-RSH-CAM single point (4 atoms, 245 k-points): 9 s on 16 vCPUs (AMD EPYC).", "Our DFT code, r²SCAN single point (4 atoms, 245 k-points): 5 s on 4 vCPUs (AMD EPYC).", "Our DFT code, HSE06 single point (4 atoms, 245 k-points): 9 s on 16 vCPUs (AMD EPYC).", "Our DFT code, r²SCAN single point with band energies (4 atoms, 486 k-points, bands at 4 k-points): 3 s on 4 vCPUs (AMD EPYC).", "Our DFT code, r²SCAN DFPT Γ-point phonons, permittivity and Born charges with their ground state (4 atoms, 486 k-points, further k-points of its own for the field's response): 17 s on 4 vCPUs (AMD EPYC).", "pydefect, finite-size charge corrections, 12 runs: 2 to 4 s each on 4 vCPUs, summing to 30 s.", "Its runs, timed or not, include those on the perfect crystal, and the semilocal search for the defect's structures."]}}